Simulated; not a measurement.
{"formula": "Ca4SiN4", "space_group": "P2_1/c", "property": "point defect", "of": {"defect": "Si vacancy"}, "method": {"name": "HSE06 supercell at one k-point, with the atoms held where r²SCAN left them after a search in PBEsol, and corrected for its size", "program": "VASP 6.6.1, with our DFT code for the band gap and the permittivities, and pydefect 0.10.1 for the correction"}, "notes": ["Charges from +4 to −4 were calculated, in a supercell of 72 atoms whose images lie 10.9 Å apart. There, at one mean-value k-point, away from Γ, VASP relaxed 73 defect structures with PBEsol, and then, with r²SCAN, the best at each charge that the defect held. A relaxation stops, often at its first step in the second functional, once it is predicted to gain under 4 meV more in the first or 8 meV in the second, and that gain is counted. One that runs out of steps may have up to 50 meV left. The size correction (after Kumagai and Oba) uses a static permittivity of 13.2 to 17.7 by axis.", "The remaining notes are on the crystal's structure and ground state.", "The gap in r²SCAN is typically 20 to 30% too narrow, by our tests."], "caution": "Some of these results are doubtful; see the notes after them.", "values": {"host_band_gap_eV": 2.46, "stable_charges": null, "transition_levels": [{"charges": "+4/+3", "above_valence_band_eV": 0.31, "below_conduction_band_eV": 2.15}, {"charges": "+3/+2", "above_valence_band_eV": 0.81, "below_conduction_band_eV": 1.65}, {"charges": "+2/+1", "above_valence_band_eV": 1.28, "below_conduction_band_eV": 1.18}, {"charges": "+1/-1", "above_valence_band_eV": null, "below_conduction_band_eV": null}, {"charges": "-1/-2", "above_valence_band_eV": 2.17, "below_conduction_band_eV": 0.3}]}, "structure": {"cell": {"a": 9.138, "b": 5.958, "c": 10.952, "beta": 116.29}, "sites": [["Ca", "4e", 0.0459, 0.0805, 0.3787], ["Ca", "4e", 0.149, 0.0776, 0.154], ["Ca", "4e", 0.3548, 0.6514, 0.2317], ["Ca", "4e", 0.4194, 0.244, 0.4563], ["Si", "4e", 0.233, 0.6464, 0.4516], ["N", "4e", 0.0941, 0.7458, 0.5114], ["N", "4e", 0.1626, 0.0684, 0.8256], ["N", "4e", 0.3001, 0.621, 0.8885], ["N", "4e", 0.3984, 0.5306, 0.6047]], "relaxed_in": "r²SCAN", "starting_structure": "a measured one from the Crystallography Open Database"}, "ground_state": {"method": "r²SCAN", "program": "our DFT code", "energy_above_hull_meV_per_atom": 0, "magnetic_order": "none"}, "notes_on_the_results": {"notes": ["VASP then ran HSE06 on nine of the defect's structures and on the perfect cell, with the atoms held. Those are the states that were stable in r²SCAN or might become so, and the hybrid hasn't tested any other charge. The valence-band top is the perfect cell's highest level, moved by r²SCAN's step from its k-point to the true top, and the gap of 2.5 eV is HSE06's by our DFT code.", "The study in r²SCAN has these doubts. The closed shell at a charge of 0 came out unstable beside a stable open one, from whose structure it wasn't started. So a lower form or spin of it may have been missed, and its energy and levels aren't settled. That charge may be the lowest in mid-gap, so the energy there isn't settled. The hybrid ran only on its structures, so a level beside a charge of 0 isn't settled here either.", "As the Fermi level rises through the gap, the defect's charge seems to go from +4 to +3, then +2, then +1, then −1, then −2. (+4/+3) lies 0.31 eV above the valence-band top and 2.15 eV below the conduction-band bottom. (+3/+2) lies 0.81 eV above the valence-band top and 1.65 eV below the conduction-band bottom. (+2/+1) lies 1.28 eV above the valence-band top and 1.18 eV below the conduction-band bottom. (+1/−1) isn't settled, and came out 1.63 eV above the valence-band top and 0.83 eV below the conduction-band bottom. It takes more than one electron at once (negative U), and there the charge 0 lies 0.60 eV higher. (−1/−2) lies 2.17 eV above the valence-band top and 0.30 eV below the conduction-band bottom.", "Counting from the valence-band top, the study from r²SCAN's energies, in the same gap, has (+4/+3) at 0.36 eV; (+3/+2) at 0.69 eV; (+2/+1) at 1.28 eV; (+1/−1) at 1.53 eV; (−1/−2) at 2.13 eV. Not all of that study's levels are settled.", "At a charge of −2, one Ca atom nearby moves 2.4 Å, into the empty site, and then has 4 N at 2.27 to 2.46 Å, and two N have formed a bond of 1.44 Å. At a charge of −1, with one unpaired electron and 85% of the atoms' spin on two N, one Ca atom nearby moves 2.2 Å towards the site, and then has 4 N at 2.24 to 2.48 Å, and two N have formed a bond of 1.35 Å. At a charge of +1, with one unpaired electron and 65% of the atoms' spin on five Ca and one N, one N atom nearby moves 2.1 Å, into the empty site, and then has 2 N at 1.33 Å. At a charge of +2, one N atom nearby moves 2.0 Å, into the empty site, and then has 2 N at 1.32 Å. At a charge of +3, with one unpaired electron and 68% of the atoms' spin on five Ca and three N, one N atom nearby moves 2.3 Å, into the empty site, and then has 2 N at 1.37 Å, while one other N atom moves 1.5 Å, and 4 atoms have between them formed 3 N–N bonds of 1.34 to 1.38 Å.", "At a charge of +3, HSE06 leaves a force of 1.5 eV/Å, net of any in the perfect cell, on an atom, so that state might gain up to some tenths of an eV by relaxing.", "At a charge of −2 or above, the vacancy's holes can bond the anions around it in many ways. So further starting structures brought those anions together, or moved one towards the empty site. The most promising new structures, if any, were also relaxed in r²SCAN, and count where it finds them clearly lower. A still lower one isn't ruled out. That near the conduction-band bottom, and at so high a charge, (−1/−2) may not lie in the gap at all, given the error of the correction for the cell's size.", "At a charge of −2 it has in effect become Ca on Si's site beside a vacancy of Ca. No barrier to that change was calculated, so a plain vacancy may persist, with other levels. Only the nearest neighbours are listed, so longer bonds may be left out.", "In the study in r²SCAN, the last hole at a charge of +4 is bound hardly more deeply, if at all, than one that traps itself in the perfect crystal, which gains 0.31 eV with its self-interaction avoided. So it may belong or pass to the host, and that charge may not be stable. HSE06 often makes so wide a gap too narrow, by a few tenths of an eV or, in the widest, by over 2 eV, so levels may lie further from one edge or both than is given, and one just inside the true gap may be missed.", "The remaining notes are on the crystal's structure and ground state.", "Learned potentials relaxed some other structures of this formula and put them higher, and DFT didn't calculate them, so one may still be lower."], "on_the_method": {"known_error": "This sort of defect wasn't checked systematically, but donors' levels deeper than 0.1 eV were 0.3 eV from measured ones on average, and anion vacancies' 0.5 eV."}}, "run_times": {"this_property": ["Our DFT code, r²SCAN single point (36 atoms, 24 k-points): 13 s on 4 vCPUs (Intel Xeon 6975P-C).", "Our DFT code, HSE06 single point (36 atoms, 24 k-points): 2.1 min on 32 vCPUs (AMD EPYC).", "Our DFT code, r²SCAN single point with band energies (36 atoms, 50 k-points, bands at 4 k-points): 9 s on 16 vCPUs (AMD EPYC).", "Our DFT code, r²SCAN DFPT Γ-point phonons, permittivity and Born charges with their ground state (36 atoms, 36 k-points, further k-points of its own for the field's response): 1.9 min on 16 vCPUs (AMD EPYC).", "pydefect, finite-size charge corrections, 80 runs: 2 to 4 s each on 4 vCPUs, summing to 3.4 min.", "Its runs, timed or not, include those on the perfect crystal, and the semilocal search for the defect's structures."]}}